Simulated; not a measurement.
{"formula": "CaTa4O11", "space_group": "P6_322", "property": "the electronic and static permittivities, Born charges and optical vibrations at Γ", "method": {"name": "the dielectric response, starting from the crystal as relaxed in r²SCANh", "program": "our DFT code", "run_in": "r²SCANh", "as_run": ["Our DFT code calculated the response to a field and the vibrations at Γ by perturbation theory in r²SCANh, for the relaxed crystal. The force constants come from a coarser k-mesh than usual, and are corrected by the change that r²SCAN shows between the two."], "by_quantity": ["birefringence: r²SCANh, of the electrons alone, at long wavelengths; in size", "refractive index: r²SCANh, of the electrons alone, at long wavelengths"], "in_general": "Perturbation theory gives the electronic permittivity and, except in most magnets, the Born charges. Where it can't take the ground state's functional, another stands in. Harmonic vibrations give the ions' part. Against measurements, r²SCAN's electronic permittivity was typically 5% off (HSE06's 2%), at worst 31% high or 66% low, and the top frequency 3%. Across 120 crystals, r²SCAN's static permittivity was typically 4% off below 20, and 21% above. Our DFT code gives the electrons' response and force constants. A repeat uses VASP. Our own scripts take slopes where runs give only forces or Berry phases, impose symmetry and sum rules, find the modes, and apply Gonze and Lee's formulas."}, "notes": ["Our DFT code calculated the response to a field and the vibrations at Γ by perturbation theory in r²SCANh, for the relaxed crystal. The force constants come from a coarser k-mesh than usual, and are corrected by the change that r²SCAN shows between the two."], "structure": {"cell": {"a": 6.207, "c": 12.262}, "sites": [["Ca", "2c", "1/3", "2/3", 0.25], ["Ta", "2d", "1/3", "2/3", 0.75], ["Ta", "6g", 0.6413, 0, 0], ["O", "4f", "1/3", "2/3", 0.0339], ["O", "6g", 0.2461, 0, 0], ["O", "12i", 0.0545, 0.4345, 0.6557]], "relaxed_in": "r²SCANh", "starting_structure": "a measured one from the Crystallography Open Database"}, "values": {"electronic_permittivity": 4.47, "static_permittivity": 35.9, "refractive_index": 2.114, "birefringence": 0.058, "lowest_optical_vibration_at_Γ_in_cm⁻¹": 64, "highest_vibration_at_Γ_without_the_longitudinal_shift_in_cm⁻¹": 918, "highest_vibration_at_Γ_with_the_longitudinal_shift_in_cm⁻¹": 922}, "notes_on_the_results": {"notes": ["Electronic permittivity ε∞, with the ions held: 4.39 in the plane of a and b and 4.63 along c, with a mean of 4.47. Well below the gap and above the vibrations, the mean gives a refractive index of 2.114, and the birefringence is 0.058, with the higher index for a field along c.", "Born charges in e, as means over directions: Ca +2.50, Ta1 +7.45 (principal values +6.23, +6.23 and +9.88), Ta2 +7.03 (principal values +6.11, +6.70 and +8.27), O1 −2.72 (principal values −3.34, −3.34 and −1.48), O2 −2.85 (principal values −5.39, −2.17 and −0.98), O3 −2.84 (principal values −5.52, −1.95 and −1.05).", "Static permittivity, with the ions free and the cell held: 30.1 in the plane of a and b and 47.4 along c, with a mean of 35.9. Of the 31.4 that the ions add to the mean, 6.05 comes from the vibration at 118 cm⁻¹ (kinetic energy 59% Ta, 23% Ca and 18% O), 5.82 from that at 176 cm⁻¹ (47% Ca, 40% O and 13% Ta) and 3.88 from that at 281 cm⁻¹ (68% O and 32% Ta). The polar vibrations' mean frequency, weighted by what each adds and taken over inverse squares, is 170 cm⁻¹.", "Optical vibrations at Γ, without the longitudinal shift, run from 64 to 918 cm⁻¹, and number 93. The lowest one's kinetic energy is 90% Ta, and the highest one's 100% O. With the field that a long polar wave brings, the highest frequency in any direction is 922 cm⁻¹."]}, "run_times": {"this_calculation": ["Our DFT code, r²SCANh DFPT Γ-point phonons with their ground state (32 atoms, 18 k-points): 20 min on 32 vCPUs (AMD EPYC).", "Our DFT code, r²SCAN DFPT Γ-point phonons with their ground state, 2 runs (32 atoms): 39 s (18 k-points) and 60 s (32 k-points) on 16 vCPUs (AMD EPYC).", "Our DFT code, r²SCANh single point (32 atoms, 18 k-points): 31 s on 16 vCPUs (AMD EPYC).", "Our DFT code, r²SCANh DFPT permittivity and Born charges with their ground state (32 atoms, 18 k-points): 6.8 min on 32 vCPUs (AMD EPYC).", "Together these used 15 vCPU-hours."]}}